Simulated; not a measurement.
{"formula": "Ti2NiC", "space_group": "Cmcm", "property": "orbital make-up of the electronic states", "method": {"name": "r²SCAN, with Löwdin's projections of the states", "program": "our DFT code", "known_error": "In our tests on 61 crystals, our DFT code and VASP agreed within 0.05 eV on a centre and 1 point on a share nine times in ten, but another choice of orbitals often changes a share by 10 to 60% of itself, and typically moves a centre by 0.1 eV, or by 0.3 for an early metal's d and 0.7 for a metal's p."}, "notes": ["Our DFT code projects the states on free atoms' orbitals, made orthogonal by Löwdin's method, and our own script averages over energy, so counts and shares are approximate.", "A shell's centre is the mean energy of the middle 80% of its filled states, over all its element's atoms, and its marks are the means around their 10% and 90% points. Its count includes its share of the bonds, so a formally empty shell has one too.", "Energies are from the Fermi level, and states are counted down to −12 eV, or −17 for Ti 3d and C 2p. A shell may have gaps between its marks, so its centre is a mean and needn't be a level. Weight in a distant band can pull a mark far out, and the centre too.", "Densities of states are of both spins, and are converged to about 5%, except beside narrow peaks and in dips. Those at the Fermi level are averaged over about 0.1 eV, so beside a steep edge they take in its tail.", "The rest of the states lies in shells that aren't named, such as most elements' outer s, or in no orbital, as between the atoms. Most metals' empty p shells aren't projected on, so their neighbours' counts and shares take in part of that weight."], "values": {"filled_shells": {"Ti 3d": {"electrons_per_atom": 2.8, "centre_eV": -2.63, "lower_mark_eV": -5.9, "upper_mark_eV": -0.6}, "Ni 3d": {"electrons_per_atom": 8.8, "centre_eV": -2.65, "lower_mark_eV": -3.8, "upper_mark_eV": -1.4}, "C 2p": {"electrons_per_atom": 3.4, "centre_eV": -3.28, "lower_mark_eV": -4.9, "upper_mark_eV": -1.9}}, "states_at_the_fermi_level_per_eV_per_atom": 0.42, "mean_states_per_eV_per_atom_in_ranges_from_the_fermi_level": {"−1.5 to 0 eV": 0.43, "−0.3 to 0 eV": 0.43, "0 to 0.3 eV": 0.48, "0 to 1.5 eV": 0.72}, "shares_at_the_fermi_level_percent": {"Ti 3d": 65, "Ni 3d": 17, "C 2p": 5, "the rest": 13}, "states_at_the_fermi_level_per_eV_per_atom_of_its_element": {"Ti 3d": 0.54, "Ni 3d": 0.29, "C 2p": 0.09}}, "structure": {"cell": {"a": 3.1, "b": 19.746, "c": 3.164}, "sites": [["Ti", "4c", 0, 0.0905, 0.25], ["Ti", "4c", 0, 0.3012, 0.25], ["Ni", "4c", 0, 0.4557, 0.25], ["C", "4c", 0, 0.1947, 0.25]], "relaxed_in": "r²SCAN", "starting_structure": "a calculated one from the Alexandria database"}, "ground_state": {"method": "r²SCAN", "program": "our DFT code", "energy_above_hull_meV_per_atom": 78, "magnetic_order": "none"}, "notes_on_the_results": {"notes": ["Within 1.5 eV of the Fermi level the density of states, per eV and atom and averaged over about 0.1 eV, is highest (1.19) at the upper end of that range. Within 1.5 eV of the Fermi level it is lowest (0.37) at −0.90 eV."]}, "run_times": {"this_property": ["Our DFT code, r²SCAN single point with density of states (8 atoms, 1,584 k-points, 21×21×21 k-mesh for the density of states): 56 s on 16 vCPUs (Intel Xeon)."]}}